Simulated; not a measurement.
{"material": "amorphous SiO₂/largely crystalline HfO₂ with an oxide layer of 50% B and 50% Mo", "family": "dipole layers between amorphous silica and largely crystalline hafnia", "design": {"dopant": "Mo", "codopant": "B", "share": 50}, "added_cations_1e14_per_cm2": {"B": 3.63, "Mo": 3.63}, "method": "Learned potentials made this structure. NEP89 quenched the two films, and PET-MAD relaxed them, and then, with every mass set to 25 u, melted the middle of the stack at 5000 K, held it at 3200 K for 4.5 ps, cooled it to 1400 K in 9 ps and then to 100 K, and relaxed it. r²SCAN at 500 eV (PAW, Γ point, dipole correction) then relaxed it for up to 12 steps, towards 0.12 eV/Å. Atoms tagged 0 stayed where the potentials put them, and those tagged 2 moved as one body. The undoped stacks' and crystalline oxides' values were calculated beforehand in the DFT code, with the same PAW files. A threshold shift is the vacuum step of a blank, which is the same stack with a layer of HfO₂, less this stack's.", "check_against_measurements": "This method missed its check: for six elements, differences between mean shifts were 0.32 V off, where 0.25 was allowed and predicting no change gives 0.44. That supports a large change's direction, and not its size. The other quantities are unchecked. No measured shift was compared for B. No measured shift was compared for Mo.", "limits": "There is no silicon channel, gate metal or fixed charge, and the layer was put at the interface by hand. The potentials have no explicit long-range electrostatics. PET-MAD's energies favour large dipoles more than r²SCAN's do, so it probably exaggerates differences between layers. The slab's free faces can set its gap. The melt's height is fixed by an assumed volume for each oxide, which the added thickness mostly repeats.", "note": "This is one small glass. Its step scatters from glass to glass by 0.6 to 1.2 V, depending on the layer, so only the mean of many is a prediction. A state's shares are as the DFT code divides it among the atoms, and another division would give other shares.", "zero_of_the_shifts": "The blank only adds HfO₂ to HfO₂, which should shift nothing, yet its vacuum step lies 0.26 ± 0.05 V from that of the stack with no layer, for an unknown cause. So the zero of these shifts is unsure by about that much, and those from the blank were mostly more negative than the measured ones. This layer's mean shift is negative from the blank and positive from the stack with no layer, so the calculation doesn't show which way it moves a threshold.", "threshold_shift_of_all_cells_V": {"mean": -0.224, "standard_error": 0.072, "cells": 122, "mean_from_the_stack_with_no_layer": 0.048}, "r2SCAN": {"vacuum_step_hafnia_less_silica_eV": -1.165, "slab_gap_eV": 2.711, "highest_filled_state_shares": {"Si": 0.0, "O": 0.95, "Hf": 0.04, "Mo": 0.0, "B": 0.0}, "lowest_empty_state_shares": {"Si": 0.0, "O": 0.38, "Hf": 0.04, "Mo": 0.58, "B": 0.01}, "threshold_shift_V": -0.767, "largest_force_left_eV_per_angstrom": 0.066, "dopants": {"B": {"effective_coordination_number": 3.22, "oxygen_bond_angstrom": 1.391, "share_of_its_oxygens_on_Si": 0.33, "share_of_its_oxygens_on_Hf": 0.5}, "Mo": {"effective_coordination_number": 4.23, "oxygen_bond_angstrom": 1.807, "share_of_its_oxygens_on_Si": 0.06, "share_of_its_oxygens_on_Hf": 0.72}}, "Si_O_Si_bridges": 45, "oxygens_on_one_Si": 6, "O_O_bonds": 0}, "structure_from_the_learned_potentials": {"cell_angstrom": [10.5, 10.5, 30.0], "elements": "Si O O O O Si Si O O O Si O Si O O Si Si O Si Si O O O O O O O Si O O Si O O O O O O O Si O Si Si O O Si O Si O O O O Si O O O O Si O O O Si O O Si O O Si O O Si Si Si O Hf Hf O O O O O O O O Hf O Hf O O O O O Hf O Hf O Hf O O O O O Hf Hf O O Hf Hf O O O O O Hf Hf O O O O Hf Hf O O O O Hf Hf O O O O Hf Hf O O Hf Hf O Hf Hf O O O Hf O O Mo O Mo O O Mo Mo O O B B B O O O O O O B O O O O O O", "tags": "00000101101101110010101010110010110000110110010101101101111000011010010022122212111111222121212112212111221211122211112212211211122222211221221111111111111111111111111111", "positions_angstrom": [[2.89, 8.423, 5.951], [7.888, 6.806, 6.299], [8.286, 2.009, 7.278], [9.665, 8.575, 5.803], [4.387, 8.602, 5.376], [8.446, 1.985, 13.451], [6.776, 9.222, 8.833], [4.213, 3.578, 9.831], [0.526, 8.724, 18.778], [8.072, 8.752, 7.969], [1.142, 8.826, 11.305], [1.029, 5.363, 13.403], [1.938, 3.24, 7.018], [7.296, 0.063, 9.655], [9.526, 1.032, 14.255], [8.955, 5.265, 10.038], [1.843, 8.073, 8.492], [3.144, 2.26, 6.539], [8.899, 7.323, 12.127], [1.388, 6.0, 6.493], [6.01, 2.062, 10.722], [4.971, 0.527, 5.786], [2.273, 8.822, 12.463], [1.742, 9.541, 5.594], [8.342, 3.788, 10.446], [8.966, 5.626, 8.488], [8.316, 6.472, 10.876], [9.631, 3.517, 11.442], [0.643, 9.047, 7.951], [0.4, 2.81, 6.714], [0.677, 1.188, 10.163], [2.182, 4.626, 6.255], [4.907, 7.916, 12.422], [9.13, 3.385, 12.983], [7.006, 9.18, 5.541], [5.868, 2.868, 6.23], [1.496, 6.551, 8.024], [10.315, 5.756, 6.195], [3.361, 7.649, 12.825], [6.248, 8.263, 10.057], [8.16, 8.385, 6.374], [6.846, 0.749, 11.074], [8.005, 1.19, 12.113], [10.125, 0.452, 6.323], [8.85, 5.644, 6.864], [2.259, 1.593, 10.124], [0.329, 9.528, 6.413], [1.948, 8.156, 10.062], [4.987, 1.571, 8.29], [10.481, 2.208, 11.184], [2.956, 6.34, 11.928], [9.874, 1.693, 7.295], [0.6, 10.251, 10.834], [5.925, 10.173, 11.84], [2.157, 7.042, 5.516], [7.594, 8.246, 12.428], [6.166, 8.582, 11.68], [2.211, 3.886, 11.397], [10.352, 4.9, 10.873], [5.635, 9.435, 7.706], [4.702, 1.822, 6.697], [6.578, 3.609, 8.592], [3.113, 8.473, 7.568], [2.389, 4.977, 12.554], [10.277, 8.056, 11.701], [1.97, 3.516, 8.603], [2.67, 3.171, 10.018], [10.328, 1.296, 8.78], [8.047, 4.34, 6.4], [5.478, 2.707, 9.364], [7.188, 3.207, 7.122], [5.518, 9.542, 6.092], [3.467, 2.118, 22.797], [10.466, 0.648, 24.19], [2.134, 7.466, 19.352], [6.962, 2.117, 22.801], [5.212, 4.605, 24.566], [5.218, 7.046, 24.617], [2.969, 3.625, 18.674], [5.218, 9.854, 24.563], [1.692, 3.402, 20.954], [5.096, 3.593, 21.052], [10.427, 3.431, 18.995], [3.52, 10.226, 20.504], [1.856, 8.697, 20.942], [10.387, 4.843, 20.412], [10.464, 4.646, 22.609], [10.461, 7.369, 22.804], [10.472, 9.897, 22.605], [8.835, 8.64, 20.926], [1.719, 9.852, 24.56], [2.522, 5.944, 15.674], [3.464, 4.646, 22.611], [3.379, 4.587, 20.408], [10.465, 2.12, 22.803], [4.968, 2.818, 18.129], [6.786, 2.674, 19.187], [3.465, 7.367, 22.807], [8.713, 4.605, 24.565], [7.184, 8.39, 18.788], [6.969, 7.365, 22.798], [1.647, 2.091, 19.287], [6.861, 4.39, 20.405], [8.603, 5.869, 20.568], [1.719, 1.793, 24.613], [3.468, 0.647, 24.188], [10.49, 7.656, 17.073], [8.711, 7.05, 24.624], [3.889, 2.144, 16.444], [3.759, 1.366, 19.356], [10.199, 9.516, 16.264], [3.471, 9.892, 22.606], [6.965, 5.899, 24.194], [8.713, 3.235, 23.092], [1.644, 4.128, 15.921], [10.122, 6.328, 18.771], [0.414, 6.635, 15.261], [8.695, 3.397, 20.897], [6.964, 0.65, 24.192], [8.714, 8.485, 23.089], [5.233, 7.038, 17.911], [1.712, 4.602, 24.565], [8.719, 9.858, 24.557], [6.344, 6.386, 19.968], [8.788, 2.122, 19.158], [1.714, 8.483, 23.089], [7.571, 9.888, 15.589], [1.714, 0.643, 20.746], [3.548, 9.006, 18.804], [5.213, 1.798, 24.619], [5.214, 3.237, 23.092], [5.218, 8.483, 23.09], [1.709, 7.044, 24.619], [6.965, 9.895, 22.608], [10.46, 5.898, 24.195], [7.11, 9.638, 20.474], [4.302, 5.039, 15.816], [1.716, 3.235, 23.089], [3.462, 5.897, 24.196], [5.189, 4.739, 18.861], [8.713, 1.798, 24.619], [6.966, 4.643, 22.61], [10.499, 9.909, 20.422], [5.198, 9.076, 21.005], [1.34, 1.551, 17.242], [5.302, 8.903, 17.989], [3.935, 6.476, 19.804], [8.971, 0.26, 15.856], [5.925, 10.411, 18.837], [6.236, 2.964, 16.562], [2.195, 2.391, 15.939], [8.141, 6.614, 18.837], [1.987, 6.922, 17.347], [8.57, 7.254, 17.133], [0.068, 6.164, 14.009], [4.477, 4.384, 14.645], [6.357, 2.946, 15.235], [7.364, 2.198, 14.623], [5.538, 3.605, 14.33], [7.688, 5.055, 18.267], [5.097, 9.344, 16.396], [1.898, 1.661, 14.444], [9.362, 6.474, 13.442], [5.182, 6.199, 19.088], [1.637, 5.876, 20.456], [10.429, 0.898, 19.131], [8.652, 1.392, 17.19], [3.406, 4.472, 13.73], [3.162, 7.296, 14.38], [8.412, 0.619, 20.426]]}, "structure_after_r2SCAN": {"cell_angstrom": [10.5, 10.5, 30.0], "elements": "Si O O O O Si Si O O O Si O Si O O Si Si O Si Si O O O O O O O Si O O Si O O O O O O O Si O Si Si O O Si O Si O O O O Si O O O O Si O O O Si O O Si O O Si O O Si Si Si O Hf Hf O O O O O O O O Hf O Hf O O O O O Hf O Hf O Hf O O O O O Hf Hf O O Hf Hf O O O O O Hf Hf O O O O Hf Hf O O O O Hf Hf O O O O Hf Hf O O Hf Hf O Hf Hf O O O Hf O O Mo O Mo O O Mo Mo O O B B B O O O O O O B O O O O O O", "tags": "00000101101101110010101010110010110000110110010101101101111000011010010022122212111111222121212112212111221211122211112212211211122222211221221111111111111111111111111111", "positions_angstrom": [[2.89, 8.423, 5.951], [7.888, 6.806, 6.299], [8.286, 2.009, 7.278], [9.665, 8.575, 5.803], [4.387, 8.602, 5.376], [8.485, 1.92, 13.419], [6.776, 9.222, 8.833], [4.222, 3.562, 9.824], [0.368, 8.372, 18.655], [8.072, 8.752, 7.969], [1.112, 8.804, 11.309], [1.033, 5.285, 13.316], [1.938, 3.24, 7.018], [7.299, 0.06, 9.642], [9.543, 0.947, 14.225], [8.938, 5.24, 10.028], [1.843, 8.073, 8.492], [3.144, 2.26, 6.539], [8.857, 7.29, 12.072], [1.388, 6.0, 6.493], [6.02, 2.05, 10.723], [4.971, 0.527, 5.786], [2.223, 8.757, 12.485], [1.742, 9.541, 5.594], [8.344, 3.757, 10.439], [8.966, 5.626, 8.488], [8.27, 6.459, 10.814], [9.641, 3.496, 11.429], [0.643, 9.047, 7.951], [0.4, 2.81, 6.714], [0.69, 1.165, 10.15], [2.182, 4.626, 6.255], [4.866, 7.923, 12.418], [9.165, 3.334, 12.977], [7.006, 9.18, 5.541], [5.868, 2.868, 6.23], [1.496, 6.551, 8.024], [10.315, 5.756, 6.195], [3.331, 7.593, 12.818], [6.221, 8.276, 10.054], [8.16, 8.385, 6.374], [6.858, 0.734, 11.064], [8.063, 1.151, 12.057], [10.125, 0.452, 6.323], [8.85, 5.644, 6.864], [2.279, 1.545, 10.074], [0.329, 9.528, 6.413], [1.93, 8.155, 10.063], [4.987, 1.571, 8.29], [10.521, 2.212, 11.158], [2.965, 6.306, 11.865], [9.874, 1.693, 7.295], [0.596, 10.242, 10.848], [5.934, 10.174, 11.846], [2.157, 7.042, 5.516], [7.561, 8.206, 12.41], [6.135, 8.578, 11.681], [2.187, 3.842, 11.332], [10.333, 4.9, 10.867], [5.635, 9.435, 7.706], [4.702, 1.822, 6.697], [6.578, 3.609, 8.592], [3.113, 8.473, 7.568], [2.396, 4.937, 12.464], [10.233, 8.044, 11.677], [1.97, 3.516, 8.603], [2.686, 3.124, 9.985], [10.328, 1.296, 8.78], [8.047, 4.34, 6.4], [5.491, 2.697, 9.365], [7.188, 3.207, 7.122], [5.518, 9.542, 6.092], [3.296, 1.723, 22.638], [10.295, 0.252, 24.032], [1.99, 7.09, 19.225], [6.791, 1.722, 22.643], [5.04, 4.21, 24.408], [5.046, 6.651, 24.459], [2.81, 3.252, 18.516], [5.047, 9.459, 24.404], [1.521, 3.002, 20.783], [4.927, 3.198, 20.894], [10.25, 3.066, 18.826], [3.351, 9.84, 20.341], [1.698, 8.316, 20.801], [10.225, 4.462, 20.257], [10.292, 4.25, 22.451], [10.29, 6.974, 22.646], [10.3, 9.502, 22.447], [8.665, 8.241, 20.774], [1.548, 9.457, 24.402], [2.405, 5.699, 15.534], [3.293, 4.251, 22.453], [3.207, 4.199, 20.261], [10.293, 1.725, 22.645], [4.809, 2.441, 17.993], [6.628, 2.281, 19.053], [3.293, 6.972, 22.649], [8.541, 4.21, 24.407], [7.026, 8.014, 18.637], [6.798, 6.97, 22.64], [1.483, 1.711, 19.098], [6.7, 3.998, 20.256], [8.426, 5.47, 20.443], [1.547, 1.398, 24.455], [3.296, 0.252, 24.03], [10.314, 7.327, 16.982], [8.539, 6.654, 24.466], [3.748, 1.802, 16.293], [3.574, 0.974, 19.167], [10.027, 9.167, 16.106], [3.299, 9.496, 22.448], [6.794, 5.504, 24.035], [8.542, 2.84, 22.934], [1.567, 3.854, 15.707], [9.947, 5.976, 18.675], [0.294, 6.413, 15.171], [8.535, 2.998, 20.74], [6.792, 0.254, 24.034], [8.543, 8.09, 22.931], [5.062, 6.662, 17.773], [1.541, 4.206, 24.407], [8.547, 9.463, 24.399], [6.185, 6.003, 19.819], [8.629, 1.738, 19.001], [1.543, 8.088, 22.931], [7.506, 9.659, 15.15], [1.547, 0.256, 20.558], [3.386, 8.625, 18.65], [5.041, 1.403, 24.461], [5.042, 2.842, 22.933], [5.046, 8.088, 22.932], [1.537, 6.649, 24.461], [6.794, 9.5, 22.45], [10.289, 5.502, 24.037], [6.95, 9.247, 20.329], [4.189, 4.803, 15.76], [1.544, 2.84, 22.931], [3.29, 5.502, 24.038], [5.03, 4.356, 18.718], [8.541, 1.403, 24.46], [6.794, 4.248, 22.452], [10.318, 9.546, 20.263], [5.03, 8.68, 20.847], [1.133, 1.266, 16.999], [5.171, 8.521, 17.853], [3.776, 6.085, 19.658], [8.873, -0.032, 15.67], [5.753, 10.04, 18.719], [6.085, 2.657, 16.444], [2.077, 2.105, 15.75], [7.964, 6.218, 18.713], [1.816, 6.574, 17.237], [8.418, 6.857, 17.006], [0.005, 6.023, 13.896], [4.422, 4.217, 14.571], [6.28, 2.753, 15.134], [7.353, 2.098, 14.535], [5.486, 3.451, 14.238], [7.522, 4.66, 18.122], [5.076, 8.957, 16.25], [1.854, 1.394, 14.233], [9.319, 6.345, 13.311], [5.021, 5.816, 18.937], [1.481, 5.484, 20.31], [10.274, 0.527, 18.944], [8.401, 0.942, 17.076], [3.396, 4.382, 13.616], [3.112, 7.142, 14.346], [8.281, 0.212, 20.259]]}, "run_times": ["melt and quench of 2 cells with the learned potential PET-MAD, 64 runs (170 atoms): 2,168 to 5,358 s each on 4 vCPUs (AMD EPYC, Intel Xeon).", "r²SCAN relaxation, 128 runs (170 atoms): 112 to 1,341 s each on 16 vCPUs (AMD EPYC, Intel Xeon).", "HSE06 single point, 4 runs (170 atoms): 652 to 922 s each on 16 vCPUs (AMD EPYC, Intel Xeon)."]}